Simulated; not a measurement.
{"series": "TaI5* → TaI4* + I*, on the clean faces of conductors", "what_changes": "the face", "about": "These values are gathered from the members' own records, and the series may have further members that aren't given here. A pair of members is compared in the methods that have both. The methods disagree on it if two put it in opposite orders, each by more than any stated margin, and it's otherwise too close to tell if one is within that margin. Signs are counted likewise. A percentage is null where the mean size is within the margin. Agreement between methods doesn't show that they're right.", "quantities": [{"quantity": "the reaction's energy, in eV", "methods_and_checks": ["Plane-wave PAW DFT. rev-vdW-DF2 made the structures and vibrations, from starts that learned potentials proposed, and r²SCAN+rVV10, optB88-vdW and RPBE are single points on those structures. optB88-vdW is close kin to rev-vdW-DF2, so their agreement shows little, and RPBE has no dispersion, so it binds large fragments too weakly. A star marks what is adsorbed. Each fragment is alone in its cell on a clean face, where a film that grows is crowded and rough. Energies are electronic, with no zero-point energy unless they say so. Against 9 binding energies of H, O and small molecules on Ru, Rh and Ir, derived from measurements, the mean absolute error was 0.33 eV (29% of the mean size) in rev-vdW-DF2, 0.49 (43%) in r²SCAN+rVV10, 0.33 (29%) in optB88-vdW and 0.29 (25%) in RPBE. In rev-vdW-DF2, all of them were too strong. RPBE's error is mostly that of NH₃ and two alkanes, which it binds too weakly or not at all. In rev-vdW-DF2, 7 differences between them of over 0.2 eV (0.61 on average) were 25% off, and 100% had the right sign. So rev-vdW-DF2 missed our pass mark (0.2 eV and 25%, with differences under 50% off and 85% right in sign). Trends between faces are barely tested. No measured case had a halogen, a precursor or a large ligand, or was on Mo or a compound. In all 26 whole reactions that were checked against tabulated enthalpies (of metal halides, carbonyls and RuO₄), all four methods put the way from the gaseous precursor to the film too far uphill, by a mean 1.6 to 1.9 eV a molecule (47% to 57% of the mean size). Their spread doesn't show this error, and how it's shared among the steps is unknown."], "members": [{"member": "Al₃Ta(110)", "rev-vdW-DF2": -1.35, "r²SCAN+rVV10": -1.22, "optB88-vdW": -1.31, "RPBE": -1.33}, {"member": "TaSi₂(10-12)", "note": "I* moves an atom of the slab by 1.39 Å, so it doesn't simply lie on the face as that was cut.", "rev-vdW-DF2": -1.31, "r²SCAN+rVV10": -1.45, "optB88-vdW": -1.29, "RPBE": -1.15}], "agreement": {"margin": 0.05, "all methods but RPBE": {"on_each_member's_sign": {"agree": 2, "disagree": 0}, "on_each_pair's_order": {"agree": 0, "disagree": 0, "too_close_to_tell": 1}}, "all methods": {"on_each_member's_sign": {"agree": 2, "disagree": 0}, "on_each_pair's_order": {"agree": 0, "disagree": 1}}, "r²SCAN+rVV10 against rev-vdW-DF2": {"on_each_member's_sign": {"agree": 2, "disagree": 0}, "on_each_pair's_order": {"agree": 0, "disagree": 0, "too_close_to_tell": 1}, "mean_difference": -0.005, "mean_absolute_difference_as_percent_of_the_mean_size": 10.2, "mean_absolute_difference_in_changes_between_members_as_percent_of_their_mean_size": null}, "optB88-vdW against rev-vdW-DF2": {"on_each_member's_sign": {"agree": 2, "disagree": 0}, "on_each_pair's_order": {"agree": 0, "disagree": 0, "too_close_to_tell": 1}, "mean_difference": 0.03, "mean_absolute_difference_as_percent_of_the_mean_size": 2.3, "mean_absolute_difference_in_changes_between_members_as_percent_of_their_mean_size": null}, "RPBE against rev-vdW-DF2": {"on_each_member's_sign": {"agree": 2, "disagree": 0}, "on_each_pair's_order": {"agree": 0, "disagree": 0, "too_close_to_tell": 1}, "mean_difference": 0.09, "mean_absolute_difference_as_percent_of_the_mean_size": 6.8, "mean_absolute_difference_in_changes_between_members_as_percent_of_their_mean_size": null}}}, {"quantity": "the barrier, as the rise from the reactants to the highest of them, the top and the products, in eV", "methods_and_checks": ["Plane-wave PAW DFT. rev-vdW-DF2 made the structures and vibrations, from starts that learned potentials proposed, and r²SCAN+rVV10, optB88-vdW and RPBE are single points on those structures. optB88-vdW is close kin to rev-vdW-DF2, so their agreement shows little, and RPBE has no dispersion, so it binds large fragments too weakly. A star marks what is adsorbed. Each fragment is alone in its cell on a clean face, where a film that grows is crowded and rough. Energies are electronic, with no zero-point energy unless they say so. Against 15 barriers of small molecules on Ru, Rh, Ir and NiAl, derived from measurements (three are those of functionals that match molecular beams, one of them RPBE), the mean absolute error was 0.41 eV (46% of the mean size) in rev-vdW-DF2, 0.50 (55%) in r²SCAN+rVV10, 0.35 (39%) in optB88-vdW and 0.16 (18%) in RPBE. On average rev-vdW-DF2 put the 7 from the gas 0.56 eV (77%) too low, the 5 splittings on the surface 0.29 eV (31%) too low and the 3 recombinations 0.28 eV (22%) too high. In rev-vdW-DF2, 29 differences between them of over 0.2 eV (0.87 on average) were 58% off, and 86% had the right sign. So rev-vdW-DF2 missed our pass mark (0.2 eV and 25%, with differences under 50% off and 85% right in sign). RPBE met it. Trends between faces are barely tested. No measured case had a halogen, a precursor or a large ligand, or was on Mo or a silicide. In all 26 whole reactions that were checked against tabulated enthalpies (of metal halides, carbonyls and RuO₄), all four methods put the way from the gaseous precursor to the film too far uphill, by a mean 1.6 to 1.9 eV a molecule (47% to 57% of the mean size). Their spread doesn't show this error, and how it's shared among the steps is unknown."], "members": [{"member": "Al₃Ta(110)", "rev-vdW-DF2": 0.12, "r²SCAN+rVV10": 0.36, "optB88-vdW": 0.17, "RPBE": 0.27}, {"member": "TaSi₂(10-12)", "note": "The saddle's mode hardly changes the reacting Ta–I distance, so it's mainly another motion, such as a turn, a slide or an approach to the slab. Further bonds part past its top. I* moves an atom of the slab by 1.39 Å, so it doesn't simply lie on the face as that was cut. On a rigid slab the saddle has no imaginary mode, so its lowest one is left out of the rates.", "rev-vdW-DF2": 0.16, "r²SCAN+rVV10": 0.17, "optB88-vdW": 0.12, "RPBE": 0.13}], "agreement": {"margin": 0.05, "all methods but RPBE": {"on_each_member's_sign": {"agree": 2, "disagree": 0}, "on_each_pair's_order": {"agree": 0, "disagree": 0, "too_close_to_tell": 1}}, "all methods": {"on_each_member's_sign": {"agree": 2, "disagree": 0}, "on_each_pair's_order": {"agree": 0, "disagree": 0, "too_close_to_tell": 1}}, "r²SCAN+rVV10 against rev-vdW-DF2": {"on_each_member's_sign": {"agree": 2, "disagree": 0}, "on_each_pair's_order": {"agree": 0, "disagree": 0, "too_close_to_tell": 1}, "mean_difference": 0.125, "mean_absolute_difference_as_percent_of_the_mean_size": 89.3, "mean_absolute_difference_in_changes_between_members_as_percent_of_their_mean_size": null}, "optB88-vdW against rev-vdW-DF2": {"on_each_member's_sign": {"agree": 2, "disagree": 0}, "on_each_pair's_order": {"agree": 0, "disagree": 0, "too_close_to_tell": 1}, "mean_difference": 0.005, "mean_absolute_difference_as_percent_of_the_mean_size": 32.1, "mean_absolute_difference_in_changes_between_members_as_percent_of_their_mean_size": null}, "RPBE against rev-vdW-DF2": {"on_each_member's_sign": {"agree": 2, "disagree": 0}, "on_each_pair's_order": {"agree": 0, "disagree": 0, "too_close_to_tell": 1}, "mean_difference": 0.06, "mean_absolute_difference_as_percent_of_the_mean_size": 64.3, "mean_absolute_difference_in_changes_between_members_as_percent_of_their_mean_size": null}}}]}